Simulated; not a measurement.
{"material": "GaN with Ca on 12.5% of the cation sites and Sn on 12.5% of the cation sites, stress-free", "series": ["GaN with 6 Ca on cation sites and 6 X on cation sites, in a cell of 48 formula units, stress-free: the element X changes", "GaN with 6 X on cation sites and 6 Sn on cation sites, in a cell of 48 formula units, stress-free: the element X changes", "GaN with n Ca on cation sites and n Sn on cation sites, in a cell of 48 formula units, stress-free: the number n changes"], "method": "Plane-wave PAW DFT in our DFT code, with static nuclei, in a neutral periodic cell of 48 formula units, Ga36Ca6Sn6N48. Structures were searched with the learned potential PET-MAD, which also proposed the steps, and relaxed on r²SCAN+rVV10's forces at the k-point (¼, ¼, ¼). Values in r²SCAN, PBEsol and LDA are each relaxed again in that functional, on its own lattice, and HSE06's are single points on the r²SCAN+rVV10 structures. Energies, gaps and charges are taken on four k-points that include Γ, after a search for lower electronic states, which also tries spin in the main method, and in the others if the gap is narrow. A gap is between the last filled and the first empty level there, a defect's included. The smooth cutoff is centred at 570 eV, or 510 eV in HSE06. The cell's size and c/a are free, and it keeps its hexagonal or cubic shape. The cations are in one fixed quasi-random arrangement. Coordinations are Hoppe's effective ones, with their weighted bond lengths. The layered structure is the wurtzite's own cell, relaxed with each column's mean buckling held at zero, so it needn't be a minimum. Rock salt and zinc blende have a quasi-random arrangement of their own. Two cells' levels are lined up by the mean electrostatic potential at their N atoms. There is no vibrational, surface or interface energy.", "known_errors": ["The checks against measurements give mean differences, for r²SCAN+rVV10 unless another method is named. Our marks were set beforehand. A value's is in brackets, and changes between compositions or stresses have to be within 50% of their size, with 80% going the right way.", "The lattice constant a, against AlScN and GaScN films: 0.8% off on 13 values (mark 1%); the changes are 31% off; 9 of 9 go the right way. This met our marks.", "The ratio c/a, against AlScN, AlBN, GaScN and ZnMgO films: 0.9% off on 20 values (mark 1.5%); the changes are 33% off; 12 of 12 go the right way. This met our marks.", "The HSE06 gap, against AlScN, AlBN, AlYN and ZnMgO films: 12% off on 13 values (mark 10%); the changes are 39% off; 7 of 8 go the right way. This missed our marks.", "The dopant's share past which rock salt is lower than wurtzite, against where it first appears in films: 33% off on 4 values (mark 25%). This missed our marks. It's 49% against 35 to 40% in AlScN, 37% against 58% in ZnMgO, and 19% against 30% in AlCrN.", "Other dopants weren't checked, nor the effects of vacancies or strain.", "VASP's r²SCAN+rVV10 differs by 1% on 7 energies (of 339 meV per formula unit on average).", "In undoped crystals, on 33 energies (of 350 meV per formula unit on average), the differences from the RPA are 3% for r²SCAN+rVV10, 5% for r²SCAN, 9% for PBEsol, 6% for LDA and 4% for HSE06.", "A doped cell's stress-free phases are searched twice, the second time harder. So a lower form may remain.", "Another quasi-random arrangement of the dopants changed 36 energies between phases by 5% on average, and 27 meV per formula unit at most."], "doubts": ["Some of these results are doubtful; see the notes after them."], "energy_over_the_wurtzite_phase_meV_per_formula_unit": {"layered hexagonal (held flat)": {"r²SCAN+rVV10": 345.5, "r²SCAN": 354.8, "PBEsol": 326.0, "LDA": 334.3, "HSE06": 356.5, "methods_agree_on_the_sign": "yes"}, "rock salt": {"r²SCAN+rVV10": 558.0, "PBEsol": 529.1, "LDA": 536.1, "HSE06": 624.5, "methods_agree_on_the_sign": "yes among these, but there is no value in r²SCAN"}, "zinc blende": {"r²SCAN+rVV10": 16.2, "r²SCAN": 16.6, "PBEsol": 13.7, "LDA": 12.9, "HSE06": 19.7, "methods_agree_on_the_sign": "yes"}}, "lowest_of_these": {"r²SCAN+rVV10": "wurtzite", "r²SCAN": "wurtzite", "PBEsol": "wurtzite", "LDA": "wurtzite", "HSE06": "wurtzite"}, "changes": {"from": "GaN, stress-free", "the layered hexagonal (held flat) phase's energy over the wurtzite phase's, in meV per formula unit": {"r²SCAN+rVV10": -144.7, "r²SCAN": -140.6, "PBEsol": -142.1, "LDA": -152.7, "HSE06": -133.2, "methods_agree_on_the_sign": "yes"}, "the rock salt phase's energy over the wurtzite phase's, in meV per formula unit": {"r²SCAN+rVV10": -333.3, "PBEsol": -331.4, "LDA": -344.5, "HSE06": -330.6, "methods_agree_on_the_sign": "yes among these, but there is no value in r²SCAN"}, "the zinc blende phase's energy over the wurtzite phase's, in meV per formula unit": {"r²SCAN+rVV10": 2.5, "r²SCAN": 2.6, "PBEsol": 2.1, "LDA": 2.1, "HSE06": 0.8, "methods_agree_on_the_sign": "too close to tell"}, "the wurtzite phase's gap, in eV": {"r²SCAN+rVV10": -1.54, "r²SCAN": -1.53, "PBEsol": -1.42, "LDA": -1.53, "HSE06": -1.61, "methods_agree_on_the_sign": "yes"}, "the wurtzite phase's last filled and first empty levels, in eV": {"HSE06": [0.56, -1.05]}}, "phases": {"wurtzite": {"search": "PET-MAD relaxed 51 starts, of which 51 kept this phase, and r²SCAN+rVV10 refined 2.", "r²SCAN+rVV10": {"a_A": 3.295, "c_A": 5.298, "c_over_a": 1.608, "mean_u": 0.3804, "least_and_most_buckling_of_a_column_A": [0.34, 0.77], "volume_per_cation_site_A3": 24.91, "by_element": {"Ga": {"coordination": 3.9, "bond_A": 1.955, "bader_charge_e": 1.65}, "Sn": {"coordination": 4.0, "bond_A": 2.064, "bader_charge_e": 2.01}, "Ca": {"coordination": 4.0, "bond_A": 2.265, "bader_charge_e": 1.45}, "N": {"coordination": 3.7, "bond_A": 1.98, "bader_charge_e": -1.67}}}, "r²SCAN": {"a_A": 3.303, "c_A": 5.311}, "PBEsol": {"a_A": 3.299, "c_A": 5.306}, "LDA": {"a_A": 3.268, "c_A": 5.257}, "gap_eV": {"r²SCAN+rVV10": 0.83, "r²SCAN": 0.83, "PBEsol": 0.47, "LDA": 0.6, "HSE06": 1.65}}, "layered hexagonal (held flat)": {"r²SCAN+rVV10": {"a_A": 3.441, "c_A": 4.701, "c_over_a": 1.366, "mean_u": 0.5, "least_and_most_buckling_of_a_column_A": [0.0, 0.0], "volume_per_cation_site_A3": 24.1, "by_element": {"Ga": {"coordination": 3.6, "bond_A": 1.969, "bader_charge_e": 1.67}, "Sn": {"coordination": 4.6, "bond_A": 2.109, "bader_charge_e": 2.11}, "Ca": {"coordination": 4.7, "bond_A": 2.282, "bader_charge_e": 1.43}, "N": {"coordination": 3.6, "bond_A": 2.005, "bader_charge_e": -1.69}}}, "r²SCAN": {"a_A": 3.443, "c_A": 4.738}, "PBEsol": {"a_A": 3.448, "c_A": 4.704}, "LDA": {"a_A": 3.417, "c_A": 4.653}, "gap_eV": {"r²SCAN+rVV10": 0.94, "r²SCAN": 0.94, "PBEsol": 0.53, "LDA": 0.71, "HSE06": 1.75}, "last_filled_and_first_empty_levels'_shifts_from_the_wurtzite_phase_eV": {"HSE06": [0.02, 0.12]}}, "rock salt": {"search": "PET-MAD relaxed 59 starts, of which 29 kept this phase, and r²SCAN+rVV10 refined 5.", "r²SCAN+rVV10": {"a_A": 4.426, "volume_per_cation_site_A3": 21.68, "by_element": {"Ga": {"coordination": 4.5, "bond_A": 2.042, "bader_charge_e": 1.66}, "Sn": {"coordination": 5.8, "bond_A": 2.201, "bader_charge_e": 2.13}, "Ca": {"coordination": 5.7, "bond_A": 2.389, "bader_charge_e": 1.46}, "N": {"coordination": 4.4, "bond_A": 2.08, "bader_charge_e": -1.69}}}, "PBEsol": {"a_A": 4.436}, "LDA": {"a_A": 4.387}, "gap_eV": {"r²SCAN+rVV10": 1.46, "PBEsol": 1.0, "LDA": 1.24, "HSE06": 2.18}, "last_filled_and_first_empty_levels'_shifts_from_the_wurtzite_phase_eV": {"HSE06": [-0.35, 0.18]}}, "zinc blende": {"search": "PET-MAD relaxed 51 starts, of which 51 kept this phase, and r²SCAN+rVV10 refined 2.", "r²SCAN+rVV10": {"a_A": 4.634, "volume_per_cation_site_A3": 24.88, "by_element": {"Ga": {"coordination": 3.9, "bond_A": 1.959, "bader_charge_e": 1.63}, "Sn": {"coordination": 4.0, "bond_A": 2.06, "bader_charge_e": 1.98}, "Ca": {"coordination": 4.0, "bond_A": 2.257, "bader_charge_e": 1.45}, "N": {"coordination": 3.7, "bond_A": 1.982, "bader_charge_e": -1.65}}}, "r²SCAN": {"a_A": 4.645}, "PBEsol": {"a_A": 4.641}, "LDA": {"a_A": 4.597}, "gap_eV": {"r²SCAN+rVV10": 1.05, "r²SCAN": 1.05, "PBEsol": 0.67, "LDA": 0.82, "HSE06": 1.91}, "last_filled_and_first_empty_levels'_shifts_from_the_wurtzite_phase_eV": {"HSE06": [-0.26, 0.0]}}}, "r²SCAN+rVV10_structure_of_the_wurtzite_phase": {"cell_A": [[9.885, 0.0, 0.0], [0.0, 11.414, 0.0], [0.0, 0.0, 10.596]], "fractional_positions": {"Ga": "0.9957 0.9996 0.9960; 0.1607 0.2533 0.0016; 0.0007 0.1626 0.2498; 0.1614 0.4113 0.2511; 0.9961 0.9999 0.5019; 0.1552 0.2549 0.5008; 0.9949 0.1685 0.7472; 0.1555 0.4153 0.7493; 0.9984 0.4971 0.9953; 0.9972 0.6683 0.2572; 0.1586 0.9238 0.2587; 0.9945 0.5014 0.5078; 0.1504 0.7541 0.5047; 0.9921 0.6650 0.7439; 0.1596 0.9143 0.7433; 0.3280 0.1725 0.2599; 0.5011 0.4124 0.2557; 0.5063 0.2484 0.4990; 0.3264 0.4944 0.0073; 0.5070 0.7433 0.9943; 0.5084 0.9251 0.2598; 0.5153 0.7524 0.5050; 0.5051 0.9066 0.7458; 0.8364 0.2510 0.9923; 0.6700 0.1597 0.2575; 0.6736 0.9965 0.5052; 0.8342 0.2438 0.5051; 0.6704 0.1664 0.7397; 0.8368 0.4151 0.7482; 0.6720 0.5016 0.9970; 0.8346 0.7504 0.9924; 0.8355 0.9238 0.2555; 0.6760 0.5011 0.5082; 0.8373 0.7541 0.5051; 0.6798 0.6684 0.7470; 0.8413 0.9156 0.7475", "Sn": "0.1552 0.7502 0.9963; 0.5008 0.2574 0.0052; 0.3317 0.6686 0.2450; 0.3274 0.4959 0.5011; 0.8383 0.4107 0.2513; 0.6737 0.6722 0.2515", "Ca": "0.3346 0.9975 0.0032; 0.3354 0.9987 0.4844; 0.3252 0.1601 0.7362; 0.5063 0.4152 0.7505; 0.3343 0.6824 0.7537; 0.6706 0.9989 0.9854", "N": "0.9987 0.0018 0.1854; 0.1599 0.2510 0.1901; 0.9967 0.1651 0.4349; 0.1491 0.4197 0.4332; 0.9991 0.0062 0.6863; 0.1362 0.2622 0.6799; 0.9985 0.1665 0.9377; 0.1616 0.4183 0.9415; 0.0050 0.5052 0.1854; 0.1550 0.7553 0.1951; 0.9931 0.6612 0.4391; 0.1379 0.9055 0.4342; 0.9955 0.5017 0.6911; 0.1372 0.7553 0.6831; 0.9901 0.6562 0.9347; 0.1469 0.9138 0.9300; 0.3330 0.0022 0.2274; 0.5051 0.2486 0.2038; 0.3285 0.2010 0.4385; 0.5126 0.4219 0.4399; 0.3331 0.9661 0.6962; 0.5186 0.2374 0.6723; 0.3261 0.1880 0.9497; 0.4997 0.4323 0.9668; 0.3306 0.4895 0.2002; 0.5040 0.7576 0.1858; 0.3329 0.6752 0.4437; 0.5305 0.9028 0.4357; 0.3103 0.4944 0.6878; 0.5310 0.7489 0.6796; 0.3329 0.6590 0.9781; 0.5003 0.8886 0.9244; 0.6708 0.0008 0.2018; 0.8335 0.2420 0.1834; 0.6722 0.1642 0.4396; 0.8348 0.4119 0.4457; 0.6752 0.9983 0.6932; 0.8338 0.2512 0.6884; 0.6715 0.1910 0.9250; 0.8353 0.4168 0.9412; 0.6654 0.4982 0.1886; 0.8436 0.7560 0.1845; 0.6766 0.6625 0.4433; 0.8358 0.9157 0.4411; 0.6936 0.5108 0.6853; 0.8370 0.7533 0.6877; 0.6737 0.6619 0.9411; 0.8548 0.9031 0.9288"}}, "notes_on_the_results": {"doubts": ["In r²SCAN, the rock salt phase distorted past our own limit of 0.40 Å rms. It ended 0.50 Å rms from that lattice's sites."]}, "run_times": ["one phase's search with PET-MAD, and its r²SCAN+rVV10 relaxations in our DFT code, 6 runs (96 atoms): 111 to 513 s each on 8 vCPUs (AMD EPYC 9755, Intel Xeon).", "one route's r²SCAN+rVV10 relaxations and elastic bands in our DFT code, with starts and steps from PET-MAD (96 atoms): 784 s on 8 vCPUs (AMD EPYC 9755).", "r²SCAN+rVV10 single points in our DFT code, with a search for lower electronic states and Bader charges (96 atoms): 902 s on 8 vCPUs (AMD EPYC 9755).", "the phases, bands and saddle relaxed again in r²SCAN, in our DFT code, with steps from PET-MAD (96 atoms): 850 s on 8 vCPUs (AMD EPYC 9755).", "r²SCAN single points in our DFT code, with a search for lower electronic states (96 atoms): 151 s on 8 vCPUs (AMD EPYC 9755).", "the phases, bands and saddle relaxed again in PBEsol, in our DFT code, with steps from PET-MAD (96 atoms): 574 s on 8 vCPUs (AMD EPYC 9755).", "PBEsol single points in our DFT code, with a search for lower electronic states (96 atoms): 826 s on 8 vCPUs (AMD EPYC 9755).", "the phases, bands and saddle relaxed again in LDA, in our DFT code, with steps from PET-MAD (96 atoms): 500 s on 8 vCPUs (AMD EPYC 9755).", "LDA single points in our DFT code, with a search for lower electronic states (96 atoms): 378 s on 8 vCPUs (AMD EPYC 9755).", "HSE06 single points in our DFT code, with a search for lower electronic states (96 atoms): 150 s on one H100."]}